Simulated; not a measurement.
{"material": "amorphous SiO₂/largely crystalline HfO₂ with an oxide layer of 50% B and 50% Ra", "family": "dipole layers between amorphous silica and largely crystalline hafnia", "design": {"dopant": "Ra", "codopant": "B", "share": 50}, "added_cations_1e14_per_cm2": {"B": 3.63, "Ra": 3.63}, "method": "Learned potentials made this structure. NEP89 quenched the two films, and PET-MAD relaxed them, and then, with every mass set to 25 u, melted the middle of the stack at 5000 K, held it at 3200 K for 4.5 ps, cooled it to 1400 K in 9 ps and then to 100 K, and relaxed it. r²SCAN at 500 eV (PAW, Γ point, dipole correction) then relaxed it for up to 12 steps, towards 0.12 eV/Å. Atoms tagged 0 stayed where the potentials put them, and those tagged 2 moved as one body. The undoped stacks' and crystalline oxides' values were calculated beforehand in the DFT code, with the same PAW files. A threshold shift is the vacuum step of a blank, which is the same stack with a layer of HfO₂, less this stack's.", "check_against_measurements": "This method missed its check: for six elements, differences between mean shifts were 0.32 V off, where 0.25 was allowed and predicting no change gives 0.44. That supports a large change's direction, and not its size. The other quantities are unchecked. No measured shift was compared for B. No measured shift was compared for Ra.", "limits": "There is no silicon channel, gate metal or fixed charge, and the layer was put at the interface by hand. The potentials have no explicit long-range electrostatics. PET-MAD's energies favour large dipoles more than r²SCAN's do, so it probably exaggerates differences between layers. The slab's free faces can set its gap. The melt's height is fixed by an assumed volume for each oxide, which the added thickness mostly repeats.", "note": "This is one small glass. Its step scatters from glass to glass by 0.6 to 1.2 V, depending on the layer, so only the mean of many is a prediction. A state's shares are as the DFT code divides it among the atoms, and another division would give other shares.", "zero_of_the_shifts": "The blank only adds HfO₂ to HfO₂, which should shift nothing, yet its vacuum step lies 0.26 ± 0.05 V from that of the stack with no layer, for an unknown cause. So the zero of these shifts is unsure by about that much, and those from the blank were mostly more negative than the measured ones.", "threshold_shift_of_all_cells_V": {"mean": -0.933, "standard_error": 0.08, "cells": 128, "mean_from_the_stack_with_no_layer": -0.669}, "r2SCAN": {"vacuum_step_hafnia_less_silica_eV": -1.549, "slab_gap_eV": 3.711, "highest_filled_state_shares": {"Si": 0.01, "O": 0.92, "Hf": 0.0, "Ra": 0.03, "B": 0.03}, "lowest_empty_state_shares": {"Si": 0.0, "O": 0.42, "Hf": 0.58, "Ra": 0.0, "B": 0.0}, "threshold_shift_V": -0.472, "largest_force_left_eV_per_angstrom": 1.415, "dopants": {"B": {"effective_coordination_number": 2.87, "oxygen_bond_angstrom": 1.364, "share_of_its_oxygens_on_Si": 0.58, "share_of_its_oxygens_on_Hf": 0.25}, "Ra": {"effective_coordination_number": 4.71, "oxygen_bond_angstrom": 2.755, "share_of_its_oxygens_on_Si": 0.29, "share_of_its_oxygens_on_Hf": 0.71}}, "Si_O_Si_bridges": 42, "oxygens_on_one_Si": 12, "O_O_bonds": 0}, "structure_from_the_learned_potentials": {"cell_angstrom": [10.5, 10.5, 29.0], "elements": "Si O O Si O O Si O O O O O O O O O O O Si Si O Si O O O O Si Si O O Si O O Si Si O Si O Si Si O O O O Si Si O O O O O O O Si Si O O O Si Si Si O O Si O O O Si O O O Si O Hf Hf O Hf O O O Hf O O Hf O O O O O O Hf Hf Hf O O O O Hf O Hf Hf O O Hf Hf O O Hf O Hf Hf O Hf O Hf O Hf O O O O O Hf O O Hf O O O Hf O O O O O O O O O O O Hf O Hf O Ra Ra B O O O O B B B O Ra O Ra O O O", "tags": "110110010111001001101111011001000100010100000111100100100011011010001010111222122112212221121211222211121221122221121111221122121121211221221112111111111111111111", "positions_angstrom": [[0.523, 1.671, 13.705], [3.722, 6.874, 9.523], [6.627, 9.704, 5.266], [6.041, 1.083, 14.368], [0.443, 1.286, 15.259], [6.718, 4.893, 7.46], [4.509, 2.993, 8.173], [5.915, 2.838, 8.936], [7.6, 8.615, 7.557], [4.639, 1.22, 13.494], [9.764, 6.304, 10.961], [8.92, 8.864, 9.763], [5.556, 5.339, 5.122], [1.045, 4.351, 5.783], [10.401, 1.673, 17.873], [8.348, 3.036, 8.123], [1.243, 9.675, 5.396], [4.949, 7.84, 11.612], [0.905, 6.537, 10.965], [0.204, 8.68, 6.173], [7.34, 1.306, 13.414], [3.471, 2.164, 14.153], [5.932, 10.21, 15.263], [8.816, 1.645, 11.236], [4.457, 6.346, 7.242], [9.142, 5.993, 17.823], [6.629, 4.83, 11.726], [7.862, 9.688, 6.342], [9.864, 2.401, 6.086], [1.478, 5.153, 10.158], [4.021, 10.445, 8.282], [7.293, 3.114, 5.674], [2.915, 6.08, 5.149], [0.623, 3.872, 9.556], [3.371, 5.82, 8.305], [4.822, 3.277, 6.593], [7.117, 3.914, 8.703], [0.979, 7.966, 10.09], [1.555, 5.878, 6.039], [4.774, 8.026, 10.001], [3.652, 4.265, 8.722], [3.831, 10.454, 5.162], [1.917, 5.953, 7.62], [3.85, 1.557, 8.372], [6.113, 4.17, 6.121], [10.396, 1.221, 10.974], [6.308, 7.862, 9.549], [5.118, 4.475, 12.22], [6.863, 6.377, 12.138], [1.891, 1.73, 6.015], [5.171, 9.845, 7.3], [2.303, 2.364, 18.096], [8.015, 0.734, 6.831], [0.844, 2.901, 6.519], [8.328, 2.343, 12.622], [9.223, 9.119, 5.664], [2.683, 10.059, 7.447], [0.941, 3.118, 8.133], [0.003, 9.053, 9.375], [7.808, 7.966, 8.986], [2.395, 0.167, 5.96], [3.267, 1.675, 15.692], [4.186, 9.541, 9.65], [8.362, 2.306, 6.652], [0.259, 0.09, 9.891], [4.749, 7.971, 5.243], [0.517, 7.113, 5.781], [4.431, 6.442, 5.628], [8.479, 6.494, 8.917], [0.293, 8.938, 7.78], [7.066, 4.639, 10.173], [5.069, 9.499, 5.701], [7.241, 6.767, 19.719], [3.661, 2.184, 19.64], [9.138, 0.156, 18.587], [3.752, 9.123, 22.058], [4.869, 7.374, 22.347], [6.234, 0.371, 23.82], [2.318, 3.677, 20.196], [3.75, 5.628, 22.059], [4.867, 0.373, 22.344], [8.793, 8.693, 18.547], [2.332, 0.659, 20.04], [7.533, 9.117, 23.448], [3.752, 2.125, 22.057], [10.183, 6.932, 20.192], [9.002, 5.62, 22.059], [6.278, 2.117, 21.861], [8.677, 0.367, 23.87], [3.972, 3.696, 14.146], [8.866, 5.45, 19.667], [2.284, 9.121, 23.452], [2.029, 5.692, 19.916], [3.428, 3.875, 23.871], [7.439, 3.932, 19.329], [5.902, 5.447, 17.336], [8.677, 3.866, 23.869], [4.867, 3.876, 22.345], [8.682, 7.369, 23.876], [7.529, 2.116, 23.446], [5.427, 0.526, 17.079], [4.954, 0.544, 20.222], [7.615, 3.794, 12.548], [2.282, 2.123, 23.447], [3.289, 9.384, 19.613], [0.986, 3.874, 23.821], [9.004, 9.117, 22.058], [0.095, 7.498, 18.228], [4.361, 5.974, 14.035], [10.121, 7.369, 22.35], [10.117, 3.868, 22.346], [1.033, 9.112, 21.868], [7.532, 5.618, 23.448], [4.874, 8.021, 20.058], [6.796, 8.79, 19.75], [3.433, 7.376, 23.878], [0.784, 2.244, 19.675], [3.575, 10.32, 17.794], [0.523, 9.626, 17.452], [7.616, 0.188, 20.04], [6.28, 9.115, 21.864], [6.24, 7.369, 23.821], [1.704, 0.866, 16.793], [10.175, 0.596, 20.206], [6.236, 3.872, 23.819], [2.281, 5.624, 23.451], [5.189, 2.2, 18.255], [1.028, 2.117, 21.863], [5.077, 3.625, 20.266], [6.66, 2.014, 19.722], [6.28, 5.619, 21.863], [1.963, 9.585, 15.6], [1.03, 5.617, 21.865], [7.566, 1.318, 17.863], [10.087, 3.851, 20.183], [3.428, 0.375, 23.87], [9.001, 2.116, 22.055], [1.154, 5.634, 18.217], [0.99, 7.368, 23.826], [0.986, 0.373, 23.82], [6.164, 9.358, 17.937], [5.743, 5.399, 19.258], [3.802, 5.714, 19.097], [10.118, 0.368, 22.346], [6.163, 8.135, 13.591], [3.089, 8.319, 13.465], [6.99, 7.602, 15.901], [9.272, 5.806, 9.787], [9.682, 2.638, 13.529], [0.638, 2.624, 10.616], [1.587, 6.729, 12.358], [2.026, 2.243, 13.431], [1.055, 8.899, 16.299], [4.483, 4.795, 13.433], [6.022, 7.445, 12.488], [0.373, 0.629, 12.447], [8.323, 3.391, 16.428], [9.674, 4.572, 9.375], [3.323, 4.835, 16.551], [0.66, 7.618, 16.221], [1.979, 7.945, 19.263], [6.068, 2.125, 15.619]]}, "structure_after_r2SCAN": {"cell_angstrom": [10.5, 10.5, 29.0], "elements": "Si O O Si O O Si O O O O O O O O O O O Si Si O Si O O O O Si Si O O Si O O Si Si O Si O Si Si O O O O Si Si O O O O O O O Si Si O O O Si Si Si O O Si O O O Si O O O Si O Hf Hf O Hf O O O Hf O O Hf O O O O O O Hf Hf Hf O O O O Hf O Hf Hf O O Hf Hf O O Hf O Hf Hf O Hf O Hf O Hf O O O O O Hf O O Hf O O O Hf O O O O O O O O O O O Hf O Hf O Ra Ra B O O O O B B B O Ra O Ra O O O", "tags": "110110010111001001101111011001000100010100000111100100100011011010001010111222122112212221121211222211121221122221121111221122121121211221221112111111111111111111", "positions_angstrom": [[0.613, 1.883, 13.615], [3.73, 6.878, 9.514], [6.627, 9.704, 5.266], [6.024, 1.322, 14.157], [0.556, 1.454, 15.139], [6.718, 4.893, 7.46], [4.509, 2.993, 8.173], [5.914, 2.842, 8.938], [7.6, 8.615, 7.557], [4.672, 1.715, 13.271], [9.802, 6.322, 10.963], [8.934, 8.878, 9.756], [5.556, 5.339, 5.122], [1.045, 4.351, 5.783], [10.507, 1.968, 17.709], [8.348, 3.036, 8.123], [1.243, 9.675, 5.396], [5.02, 7.868, 11.556], [0.94, 6.563, 10.98], [0.204, 8.68, 6.173], [7.376, 1.409, 13.263], [3.522, 2.57, 14.062], [5.67, 10.46, 15.01], [8.916, 1.713, 11.171], [4.457, 6.346, 7.242], [9.138, 6.472, 17.639], [6.702, 4.976, 11.695], [7.862, 9.688, 6.342], [9.864, 2.401, 6.086], [1.509, 5.196, 10.141], [4.021, 10.445, 8.282], [7.293, 3.114, 5.674], [2.915, 6.08, 5.149], [0.671, 3.899, 9.552], [3.371, 5.82, 8.305], [4.822, 3.277, 6.593], [7.117, 3.914, 8.703], [1.002, 7.992, 10.096], [1.555, 5.878, 6.039], [4.812, 8.015, 9.961], [3.652, 4.265, 8.722], [3.831, 10.454, 5.162], [1.917, 5.953, 7.62], [3.85, 1.557, 8.372], [6.113, 4.17, 6.121], [10.486, 1.268, 10.944], [6.331, 7.804, 9.486], [5.207, 4.718, 12.279], [7.023, 6.523, 12.029], [1.891, 1.73, 6.015], [5.171, 9.845, 7.3], [2.334, 2.814, 17.894], [8.015, 0.734, 6.831], [0.844, 2.901, 6.519], [8.396, 2.45, 12.53], [9.223, 9.119, 5.664], [2.683, 10.059, 7.447], [0.941, 3.118, 8.133], [0.017, 9.066, 9.377], [7.845, 7.955, 8.975], [2.395, 0.167, 5.96], [3.389, 1.944, 15.567], [4.204, 9.536, 9.638], [8.362, 2.306, 6.652], [0.301, 0.1, 9.882], [4.749, 7.971, 5.243], [0.517, 7.113, 5.781], [4.431, 6.442, 5.628], [8.556, 6.501, 8.894], [0.293, 8.938, 7.78], [7.052, 4.696, 10.129], [5.069, 9.499, 5.701], [7.174, 7.199, 19.464], [3.657, 2.618, 19.428], [9.111, 0.62, 18.434], [3.727, 9.572, 21.884], [4.844, 7.824, 22.173], [6.209, 0.821, 23.646], [2.324, 4.086, 20.059], [3.726, 6.078, 21.885], [4.842, 0.823, 22.171], [8.801, 9.168, 18.282], [2.289, 1.123, 19.878], [7.508, 9.566, 23.274], [3.727, 2.575, 21.883], [10.05, 7.462, 20.043], [8.977, 6.07, 21.885], [6.254, 2.567, 21.687], [8.652, 0.817, 23.696], [3.916, 4.132, 14.156], [8.858, 5.903, 19.479], [2.259, 9.571, 23.278], [2.101, 6.103, 19.803], [3.403, 4.325, 23.697], [7.418, 4.39, 19.162], [5.93, 5.745, 17.099], [8.652, 4.315, 23.695], [4.842, 4.326, 22.171], [8.657, 7.819, 23.702], [7.504, 2.566, 23.272], [5.245, 0.909, 16.814], [4.906, 0.966, 20.075], [7.681, 3.902, 12.46], [2.256, 2.573, 23.273], [3.227, 9.812, 19.548], [0.96, 4.323, 23.647], [8.979, 9.566, 21.884], [0.106, 7.931, 18.104], [4.566, 6.356, 14.016], [10.096, 7.818, 22.176], [10.092, 4.318, 22.172], [1.008, 9.562, 21.694], [7.507, 6.068, 23.274], [4.828, 8.487, 19.894], [6.741, 9.233, 19.528], [3.408, 7.825, 23.704], [0.784, 2.687, 19.496], [3.504, 10.696, 17.704], [0.712, 9.875, 17.279], [7.577, 0.595, 19.872], [6.255, 9.565, 21.69], [6.215, 7.819, 23.647], [1.754, 1.191, 16.689], [10.132, 1.071, 20.064], [6.21, 4.322, 23.645], [2.256, 6.074, 23.277], [5.212, 2.535, 18.062], [1.004, 2.567, 21.689], [5.062, 4.037, 20.071], [6.665, 2.438, 19.514], [6.255, 6.068, 21.689], [2.228, 9.875, 15.48], [1.005, 6.067, 21.691], [7.7, 1.903, 17.78], [10.052, 4.279, 20.028], [3.403, 0.824, 23.696], [8.976, 2.566, 21.881], [1.054, 6.005, 18.233], [0.965, 7.818, 23.652], [0.961, 0.823, 23.647], [6.128, 9.858, 17.742], [5.741, 5.776, 19.0], [3.8, 6.112, 18.843], [10.093, 0.817, 22.172], [6.487, 8.452, 13.281], [3.065, 8.732, 13.149], [6.871, 8.014, 15.705], [9.318, 5.81, 9.796], [9.742, 2.781, 13.416], [0.758, 2.65, 10.592], [1.62, 6.784, 12.37], [2.061, 2.588, 13.361], [1.402, 9.141, 16.225], [4.589, 5.156, 13.456], [6.218, 7.642, 12.331], [0.525, 0.756, 12.421], [7.984, 4.013, 16.263], [9.695, 4.553, 9.424], [3.007, 5.624, 16.301], [1.128, 7.82, 16.223], [1.982, 8.297, 19.256], [6.143, 2.34, 15.418]]}, "run_times": ["melt and quench of 2 cells with the learned potential PET-MAD, 64 runs (162 atoms): 3,363 to 5,382 s each on 4 vCPUs (AMD EPYC).", "r²SCAN relaxation, 128 runs (162 atoms): 277 to 1,927 s each on 16 vCPUs (AMD EPYC, Intel Xeon).", "HSE06 single point, 4 runs (162 atoms): 402 to 919 s each on 16 vCPUs (AMD EPYC, Intel Xeon)."]}